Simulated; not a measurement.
{"formula": "PaHTeI", "space_group": "R3m", "property": "one free layer's structure and bands, and the energy to peel it off the crystal", "method": {"name": "r²SCAN+rVV10", "program": "dft", "known_error": "Layers with moments or a Hubbard U are all but untested against measurement, and in our tests of r²SCAN+rVV10 on others its exfoliation energies lay within the wide scatter of measurements for three crystals and 35% under the one measurement for a fourth, and of gapless layers only graphene has been compared, whose work function it put 0.3 eV too low."}, "notes": ["The layer is polar, so its work functions are for its lower face and then its upper one, by the heights in its structure.", "The layer's values leave out spin–orbit coupling.", "The free layer keeps the order of spins that it has within the crystal, and no other was tried.", "r²SCAN can give a metal moments that the real one lacks, so the layer's may be false, and so may the bands that it has with them.", "With f moments and little or no gap, the free layer can settle with other f orbitals filled than the crystal has, which isn't checked directly, and which probably made an exfoliation energy about 75% too large in one test.", "The shortest contact between the crystal's layers is Te–I.", "The layer was relaxed with about 14 Å of vacuum between its images, keeping its symmetry, and wasn't tested for distortions or unstable vibrations. Its cell is converged to about 0.3% by its stress, with any steps made between relaxations in fixed cells.", "The space group and the ground state are the bulk crystal's, as are the sizes of the errors in the later notes, though their warnings about the method hold for the layer too.", "The remaining notes are on the crystal's structure and ground state.", "Few compounds of Pa have been made, so a missing competing phase is likelier than usual.", "A partly filled 5f shell has several states in r²SCAN, and a calculation can end in one that is up to 0.1 eV per atom above the lowest, with another gap and another ranking of the magnetic orders. In our tests, r²SCAN's volumes for metals with moments on uranium, plutonium or americium ran from 6% too small to 15% too large.", "The ground state's moments on protactinium are the spins alone, without the orbital moments that spin–orbit coupling brings. The real moments on protactinium, and their order, may be quite different, and in many such metals they vanish.", "DFT can miss strong correlation in the 5f bands of protactinium, so the real states at the Fermi level may be quite different.", "r²SCAN+rVV10 can give a metal moments that are too large, or that the real one lacks, and can choose the wrong order."], "caution": "The crystal's structure or ground state is in some doubt; see the notes after the results.", "structure": {"free_layer": {"layer_group_in_its_standard_setting": "p3m1", "cell": {"a": 4.059, "b": 4.059, "gamma": 120.0}, "columns": ["element", "x", "y", "height_Å", "moment_within_its_sphere_μB"], "atoms": [["Pa", 0.3333, 0.6667, 0.13, 0.78], ["H", 0.6667, 0.3333, 0.003, 0.01], ["Te", 0.0, 0.0, 2.089, -0.05], ["I", 0.0, 0.0, -2.089, -0.02]], "relaxed_in": "r²SCAN+rVV10"}, "bulk_crystal": {"cell": {"a": 4.052, "c": 22.584}, "sites": [["Pa", "3a", 0, 0, 0], ["H", "3a", 0, 0, 0.3286], ["Te", "3a", 0, 0, 0.7541], ["I", "3a", 0, 0, 0.5693]], "relaxed_in": "r²SCAN+rVV10", "starting_structure": "a calculated one from the Alexandria database"}}, "values": {"exfoliation_energy_meV_per_Å2": 20.2, "exfoliation_energy_meV_per_atom": 72, "layer_band_gap_eV": 0.0, "layer_gap_of_one_spin_eV": 1.97, "layer_work_function_eV": [3.68, 4.81], "layer_step_in_vacuum_level_eV": 1.13, "layer_magnetic_order": "ferromagnetic", "layer_net_moment_μB_per_formula_unit": 1.0, "layer_thickness_between_outermost_nuclei_Å": 4.18, "layer_strain_when_freed_percent": 0.2, "layer_spacing_in_the_crystal_Å": 7.53, "shortest_contact_between_layers_Å": 4.09}, "ground_state": {"method": "r²SCAN+rVV10", "program": "dft", "energy_above_hull_meV_per_atom": 0, "magnetic_order": "ferromagnetic", "kind_of_order_is_decided_in_this_method": false}, "notes_on_the_results": {"notes": ["The layer is a half-metal, whose Fermi level lies in the gap of one spin.", "The remaining notes are on the crystal's structure and ground state.", "The magnetic order is undecided, since the lowest states are too close to rank with confidence."]}, "run_times": {"this_property": ["r²SCAN+rVV10 single point, 4 runs (4 atoms, 1,764 k-points, spin-polarised): 35 s to 1.9 min each on 16 vCPUs (Intel Xeon), summing to 4.0 min.", "r²SCAN+rVV10 single point, 2 runs (4 atoms, 196 k-points, spin-polarised, cell with vacuum): 27 to 28 s each on 4 vCPUs (Intel Xeon).", "r²SCAN+rVV10 relaxation in a fixed cell, 4 runs (4 atoms, spin-polarised): from 10 s (196 k-points, cell with vacuum, 4 steps) to 1.8 min (1,764 k-points, 5 steps) on 16 vCPUs (Intel Xeon), summing to 2.5 min.", "r²SCAN+rVV10 single point with band energies (4 atoms, 196 k-points, bands at 115 k-points, spin-polarised, cell with vacuum): 11 s on 16 vCPUs (AMD EPYC).", "r²SCAN+rVV10 single point with band energies, 2 runs (4 atoms, 196 k-points, spin-polarised, cell with vacuum): 37 s (bands at 41 k-points) and 51 s (bands at 30 k-points) on 4 vCPUs (Intel Xeon).", "Together these used 2.0 vCPU-hours."]}}